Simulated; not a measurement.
{"material": "amorphous C₅₅H₄₅ at 2.090 g/cm³", "family": "covalent amorphous films", "design": {"base": "C", "second": "H", "second_percent": 45, "third": null, "third_percent": 0, "fourth": null, "fourth_percent": 0, "packing": 88}, "nominal_atomic_percent": {"C": 55.0, "H": 45.0}, "method": "One cell of this glass, which learned potentials quenched from the melt and DFT then relaxed. One cell's values scatter about the glass's. Springs hindered gas molecules from forming while it was hot, and where there is Si they also hinder any O from bonding to C or H. The density is an input. So fast a quench leaves far more dangling bonds than a real film has, and the composition may really crystallise or unmix. VASP then calculated the cells in r²SCAN+rVV10 at one k-point, without spin. A cell counts as relaxed if no force is over 0.15 eV/Å. A learned potential proposes how the ions follow a strain or a field, and directions in which it slides are pinned. That can leave one cell's modulus a fifth too high. The moduli are Voigt's averages, an upper bound. Neighbours are counted within 0.4 Å of the sum of their covalent radii but not across four-membered rings, and their means are over the atoms other than hydrogen. The mean bond length averages each kind of bond's median, and leaves out bonds to hydrogen. The formation energy is from the elements' crystals and molecules, whose runs had their own cutoff and k-meshes, with no correction. The electrons' responses are plain r²SCAN's. The spectrum is of independent electrons on a finer mesh, with the empty bands raised by HSE06's shift. The index is at 633 nm, from ε∞ in a finite field, with that spectrum's dispersion. A defect's absorption can pull a cell's index below √ε∞.", "check_against_measurements": {"summary": "Against measurements on deposited films, at their measured densities, this method's mean error, and its root-mean-square error in a change, were: Young's modulus 15% high and 31% (9 cases, and 4 with no value); index 31% high and 76% (10 cases, and 7 with no value); dielectric constant κ 4% low and 23% (13 cases, and 1 with no value). Over amorphous materials of all sorts, they were 1% high and 2% for 50 bond lengths, and 1% high and 13% for 53 coordination numbers. The index did no better than predicting no change. No formation energy or thermal conductivity was compared.", "properties": {"Young's modulus": {"bar": "missed, with an error in a change of 31%, against a bar of 22% and 143% for predicting no change", "least_change_taken_as_resolved": "37%"}, "dielectric constant κ": {"bar": "missed, with an error in a change of 23%, against a bar of 15% and 40% for predicting no change", "least_change_taken_as_resolved": "27%"}, "mean bond length": {"bar": "missed, with an error in a change of 2.7% among films, against a bar of 2% and 22% for predicting no change", "least_change_taken_as_resolved": "4%"}, "mean coordination number": {"bar": "missed, with an error in a change of 13% (15% among films), against a bar of 10% and 69% for predicting no change", "least_change_taken_as_resolved": "17%"}}, "failed": {"refractive index": "an error in a change of 76%, against a bar of 3.5% and 18% for predicting no change"}}, "atoms_in_the_cell": {"C": 81, "H": 66}, "density_g_per_cm3": 2.09, "youngs_modulus_gpa": 206.346, "mean_coordination": 3.506, "mean_bond_length_angstrom": 1.482, "formation_energy_ev_per_atom": 0.129, "pressure_gpa": 17.319, "bulk_modulus_gpa": 163.534, "shear_modulus_gpa": 79.997, "failures": [], "structure_from_the_learned_potential": {"cubic_cell_side_angstrom": 9.382, "positions_angstrom": {"C": [[4.938, 3.702, 1.461], [2.532, 2.232, 8.03], [2.97, 4.899, 2.192], [1.393, 5.806, 8.395], [6.169, 2.0, 3.932], [0.355, 6.648, 7.697], [0.584, 2.758, 6.39], [6.48, 0.866, 8.382], [5.598, 2.431, 6.715], [6.982, 5.652, 6.685], [1.298, 7.406, 4.21], [1.498, 3.733, 3.67], [5.238, 3.434, 5.595], [8.71, 9.217, 6.784], [2.983, 2.507, 2.088], [3.985, 4.118, 6.093], [8.14, 4.667, 2.739], [0.457, 5.128, 5.608], [7.849, 1.006, 6.35], [1.826, 0.4, 6.514], [3.655, 5.404, 5.358], [4.926, 6.082, 1.536], [4.503, 6.566, 5.227], [5.675, 8.059, 9.156], [6.319, 6.07, 1.803], [6.928, 6.589, 5.537], [9.121, 7.281, 1.412], [0.067, 2.702, 0.935], [5.165, 3.198, 7.923], [4.263, 4.888, 1.668], [4.1, 7.85, 5.7], [9.365, 0.268, 0.813], [1.152, 4.971, 4.268], [2.333, 6.098, 2.463], [6.319, 3.694, 1.38], [8.239, 2.9, 0.06], [8.264, 4.302, 8.914], [0.61, 9.012, 5.971], [2.457, 3.704, 2.649], [1.992, 8.385, 1.487], [1.685, 4.55, 7.678], [3.353, 7.803, 7.004], [4.23, 2.507, 1.439], [6.144, 1.548, 0.261], [9.275, 1.467, 1.759], [6.275, 8.919, 8.259], [6.805, 7.353, 2.386], [5.786, 6.446, 4.538], [2.265, 1.338, 2.159], [8.263, 7.529, 2.655], [0.933, 1.392, 2.843], [8.303, 1.486, 4.996], [0.479, 6.495, 6.23], [1.36, 1.701, 7.225], [5.88, 7.609, 3.561], [6.921, 2.616, 0.696], [4.638, 8.324, 0.62], [1.049, 4.154, 6.566], [4.827, 1.378, 0.862], [2.773, 0.732, 5.376], [5.992, 0.657, 3.349], [5.033, 9.001, 5.353], [0.855, 2.484, 3.912], [2.786, 7.211, 1.755], [4.107, 7.21, 1.326], [3.669, 9.055, 4.823], [5.015, 2.869, 4.227], [2.721, 3.698, 8.263], [6.959, 4.859, 1.886], [6.828, 1.542, 7.079], [4.062, 4.165, 7.612], [0.659, 8.411, 1.259], [0.193, 2.256, 5.057], [7.295, 2.398, 4.489], [2.648, 9.007, 7.513], [4.472, 5.468, 8.207], [1.514, 6.163, 3.629], [4.062, 0.208, 0.915], [0.803, 7.593, 5.495], [6.11, 8.881, 4.314], [2.77, 0.226, 1.502]], "H": [[2.239, 1.152, 4.548], [0.941, 2.603, 0.3], [4.819, 2.56, 8.695], [8.999, 2.817, 6.905], [5.846, 5.495, 4.016], [8.365, 0.021, 0.458], [5.941, 7.025, 9.048], [4.059, 7.601, 7.782], [7.087, 8.874, 4.769], [3.717, 5.932, 8.811], [2.256, 6.417, 8.612], [5.32, 5.317, 8.86], [8.292, 1.489, 2.227], [2.525, 1.718, 8.987], [8.691, 4.978, 0.257], [6.578, 8.133, 1.664], [4.85, 1.654, 6.584], [5.236, 0.244, 6.191], [8.407, 8.559, 2.982], [0.624, 1.373, 7.946], [7.244, 6.195, 7.583], [3.434, 0.256, 7.905], [6.018, 3.719, 8.318], [1.064, 5.491, 0.005], [2.067, 8.725, 8.394], [3.437, 1.89, 7.558], [3.145, 3.471, 5.823], [7.279, 4.676, 8.704], [2.694, 6.956, 6.936], [3.4, 1.542, 5.725], [6.593, 8.443, 7.353], [8.625, 6.932, 3.473], [6.681, 0.506, 2.519], [8.753, 6.416, 8.08], [9.063, 5.091, 2.38], [4.89, 7.708, 3.129], [8.298, 3.617, 2.924], [0.448, 0.096, 5.015], [3.556, 8.838, 3.774], [4.998, 0.593, 2.934], [8.39, 0.641, 4.317], [7.672, 4.829, 6.583], [4.786, 6.173, 7.465], [0.527, 7.68, 7.964], [3.537, 5.084, 4.319], [6.041, 5.206, 6.891], [0.254, 3.571, 1.541], [8.88, 9.242, 7.853], [6.796, 7.572, 5.956], [0.546, 0.618, 9.333], [2.801, 3.904, 9.328], [8.324, 2.202, 8.614], [8.455, 7.239, 0.547], [2.686, 5.729, 5.695], [4.09, 2.313, 4.157], [0.77, 0.445, 3.356], [6.014, 4.169, 5.504], [1.6, 8.266, 3.652], [8.136, 8.312, 6.628], [0.271, 6.346, 1.473], [4.917, 3.702, 3.539], [7.869, 6.64, 5.004], [8.861, 4.354, 8.024], [7.953, 5.133, 3.702], [8.804, 4.812, 5.427], [7.386, 3.397, 4.878]]}}, "structure_relaxed_by_dft": {"cubic_cell_side_angstrom": 9.382, "positions_angstrom": {"C": [[4.937, 3.702, 1.428], [2.53, 2.251, 8.031], [2.956, 4.898, 2.157], [1.385, 5.837, 8.388], [6.181, 2.012, 3.911], [0.317, 6.654, 7.703], [0.574, 2.768, 6.396], [6.473, 0.85, 8.36], [5.589, 2.437, 6.71], [6.981, 5.656, 6.712], [1.33, 7.413, 4.221], [1.528, 3.73, 3.684], [5.223, 3.434, 5.58], [8.703, 9.22, 6.778], [2.975, 2.51, 2.058], [3.97, 4.124, 6.084], [8.146, 4.637, 2.744], [0.443, 5.118, 5.604], [7.845, 1.009, 6.333], [1.827, 0.402, 6.527], [3.63, 5.431, 5.386], [4.928, 6.076, 1.524], [4.499, 6.577, 5.256], [5.695, 8.048, 9.161], [6.312, 6.054, 1.813], [6.917, 6.569, 5.54], [9.11, 7.273, 1.405], [0.068, 2.697, 0.921], [5.175, 3.222, 7.919], [4.251, 4.888, 1.634], [4.136, 7.879, 5.744], [9.351, 0.27, 0.817], [1.193, 4.971, 4.285], [2.33, 6.102, 2.457], [6.317, 3.678, 1.388], [8.237, 2.89, 0.046], [8.259, 4.303, 8.92], [0.615, 9.016, 5.978], [2.45, 3.703, 2.622], [1.984, 8.384, 1.477], [1.689, 4.575, 7.67], [3.375, 7.832, 7.039], [4.221, 2.506, 1.406], [6.151, 1.536, 0.26], [9.275, 1.473, 1.768], [6.286, 8.905, 8.244], [6.812, 7.337, 2.397], [5.768, 6.439, 4.538], [2.269, 1.332, 2.148], [8.275, 7.488, 2.672], [0.942, 1.388, 2.844], [8.304, 1.492, 4.986], [0.426, 6.502, 6.223], [1.356, 1.707, 7.226], [5.889, 7.607, 3.57], [6.927, 2.587, 0.702], [4.641, 8.317, 0.603], [1.037, 4.162, 6.575], [4.817, 1.372, 0.843], [2.787, 0.731, 5.396], [6.037, 0.652, 3.342], [5.072, 9.016, 5.362], [0.886, 2.476, 3.922], [2.786, 7.215, 1.739], [4.101, 7.21, 1.307], [3.704, 9.068, 4.851], [5.006, 2.855, 4.216], [2.717, 3.723, 8.264], [6.956, 4.84, 1.897], [6.813, 1.533, 7.057], [4.062, 4.185, 7.605], [0.649, 8.407, 1.252], [0.201, 2.258, 5.06], [7.303, 2.415, 4.485], [2.637, 9.017, 7.543], [4.476, 5.502, 8.183], [1.541, 6.177, 3.633], [4.053, 0.202, 0.884], [0.805, 7.589, 5.499], [6.141, 8.878, 4.316], [2.764, 0.221, 1.482]], "H": [[2.244, 1.133, 4.562], [0.948, 2.591, 0.291], [4.811, 2.588, 8.69], [8.981, 2.837, 6.909], [5.797, 5.49, 4.005], [8.344, 0.035, 0.47], [5.992, 7.017, 9.082], [4.083, 7.627, 7.822], [7.121, 8.857, 4.773], [3.717, 5.964, 8.783], [2.231, 6.469, 8.63], [5.335, 5.363, 8.825], [8.292, 1.514, 2.246], [2.524, 1.743, 8.992], [8.664, 4.973, 0.285], [6.599, 8.118, 1.67], [4.816, 1.675, 6.601], [5.299, 0.28, 6.179], [8.433, 8.51, 3.034], [0.621, 1.373, 7.95], [7.178, 6.233, 7.61], [3.404, 0.276, 7.962], [6.03, 3.743, 8.303], [1.049, 5.492, 9.373], [2.033, 8.707, 8.402], [3.431, 1.903, 7.552], [3.12, 3.479, 5.83], [7.278, 4.677, 8.686], [2.72, 6.981, 6.958], [3.396, 1.554, 5.748], [6.569, 8.424, 7.324], [8.638, 6.854, 3.46], [6.757, 0.507, 2.534], [8.73, 6.394, 8.113], [9.064, 5.087, 2.397], [4.907, 7.73, 3.127], [8.317, 3.582, 2.897], [0.459, 0.115, 5.027], [3.565, 8.816, 3.808], [5.054, 0.568, 2.894], [8.393, 0.656, 4.29], [7.736, 4.89, 6.634], [4.773, 6.184, 7.405], [0.477, 7.69, 7.971], [3.505, 5.138, 4.331], [6.064, 5.147, 6.883], [0.257, 3.576, 1.517], [8.847, 9.242, 7.853], [6.797, 7.564, 5.936], [0.532, 0.619, 9.334], [2.796, 3.926, 9.33], [8.323, 2.199, 8.591], [8.43, 7.239, 0.546], [2.674, 5.751, 5.77], [4.102, 2.258, 4.164], [0.778, 0.43, 3.342], [6.0, 4.171, 5.484], [1.645, 8.282, 3.678], [8.143, 8.306, 6.609], [0.266, 6.335, 1.445], [4.856, 3.686, 3.532], [7.861, 6.594, 5.005], [8.885, 4.368, 8.05], [7.936, 5.056, 3.726], [8.804, 4.76, 5.376], [7.38, 3.398, 4.92]]}}, "run_times": ["melt and quenches on learned NEPs in LAMMPS, and an anneal on PET-MAD-S 1.6, 6 runs (146 to 147 atoms): 6,718 to 10,840 s each on 4 vCPUs (AMD EPYC, Intel Xeon).", "r²SCAN+rVV10 relaxation in VASP, 6 runs (146 to 147 atoms): 303 to 1,554 s each on 16 vCPUs (AMD EPYC, Intel Xeon).", "r²SCAN response to a field in VASP, with no result: 2,896 s on 16 vCPUs (AMD EPYC).", "r²SCAN+rVV10 elastic constants in VASP, 6 runs (146 to 147 atoms): 657 to 974 s each on 16 vCPUs (AMD EPYC).", "HSE06 levels in VASP, 4 runs (146 to 147 atoms): 58 to 349 s each on 16 vCPUs (AMD EPYC, Intel Xeon).", "r²SCAN optical spectrum in VASP, 4 runs (146 to 147 atoms): 245 to 394 s each on 16 vCPUs (AMD EPYC, Intel Xeon).", "r²SCAN response to a field in VASP, 3 runs (146 to 147 atoms): 800 to 2,838 s each on 16 vCPUs (AMD EPYC).", "a step, with no result: 2,430 s on 16 vCPUs (Intel Xeon).", "r²SCAN+rVV10 force constants in VASP, 3 runs (146 to 147 atoms): 452 to 676 s each on 16 vCPUs (AMD EPYC)."]}